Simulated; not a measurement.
{"conductor": "Ru (hcp)", "space_group": "P6_3/mmc (194)", "shape": "a free-standing wire along [10-10]", "atoms_in_the_bare_cut's_repeat": "Ru10", "nominal_diameter_nm_at_r²SCAN's_lattice": 0.61, "series": ["The wires of Ru (hcp) along [10-10]"], "about": "The ballistic conductance counts the channels that are open along the current, with the atoms at rest. It's the most that this perfect periodic structure could pass, with ideal contacts, and isn't a resistivity: a real line conducts far less once it's longer than a mean free path, and roughness can scatter its surface's states most.", "method": "Plane-wave PAW DFT in VASP, in r²SCAN, PBEsol and RPBE, at 450 eV, with the datasets Ru_pv, about 11 Å of vacuum and no dipole correction. The structure is r²SCAN's, and in PBEsol and RPBE it's scaled evenly to that method's own bulk volume, without being relaxed again. The self-consistent run, which gives the work function, has a Gaussian smearing of 0.06 eV, and k-points that span 60 Å or more. In its fixed potential we took the bands and their slopes at 56 k-points in r²SCAN, on a mesh that is 4 times as fine near the Fermi level. Our own script then continued each level linearly across its cell of that mesh, found the chemical potential at 300 K, and averaged the number of open channels over the electrons' energies. The bulk's values are calculated likewise, along the same direction. The nominal diameter and cross-section are those of a cylinder that holds the conductor's atoms at the bulk's mean volume for an atom. The excess energy is at 0 K, over as much of the bulk crystal as its atoms make. 1 fΩ m² is 10⁻¹⁵ Ω m², and one quantum is 77.5 µS.", "structure_found_by": "Of the round cuts of about this diameter through the crystal, we took the one that breaks the fewest bonds for its girth, by a count of bonds and not by DFT. It keeps r²SCAN's bulk lattice along its axis, in the shortest repeat. PBEsol relaxed all its atoms, both as cut and from a shaken start with no symmetry. The shaken one ended no lower, to within 5 meV, so r²SCAN then relaxed the other. Longer repeats and other packings weren't searched, so it needn't be the lowest form, and a real wire might reconstruct or break up. r²SCAN's relaxation has 0.1 eV of smearing, and k-points that span 40 Å or more. With those it also tried a start with parallel moments and one with mixed signs. The cell is 0.220 eV lower with moments, so it was relaxed again with them, and the other methods start from those. Each method's final run also started from larger moments, whose state is taken, with no further relaxation, if it's over 3 meV lower. r²SCAN was also searched again with its final run's settings, from parallel and mixed moments, and the lowest settled state is taken if it's over 3 meV lower, in that method alone and with no further relaxation. Another magnetic order may be lower still.", "tests": "Our sums gave free electrons' exact conductance within 1% in one, two and three dimensions, but they can miscount at a node or a small gap, usually upwards, unless the mesh there is very fine. Several metals' bulk conductances are within about 1% of those that a second code, our DFT code, gave by another method, and CoSi's and CuAl2's within 3%. A finer mesh moved most tested bulks' by at most about 1%. In six wires, of Cu, Ru, Mo, NiAl, CoSi and NbAs, a cutoff of 600 eV, 5 Å more vacuum or denser k-points in the self-consistent run moved r²SCAN's conductance by at most 1.3%, its excess energy by 0.2% and its work function by 0.09 eV (2%). Two other settings matter more. ", "lab_check": "The conductance hasn't been checked against measurements. The work functions missed our check, on 24 clean faces of ten elements, in films of 1.5 nm or more, against Derry, Kern and Worth's recommended values (as arXiv:1902.07811 quotes them). On average r²SCAN's were 0.28 eV (5.9%) off, PBEsol's 0.20 eV (4.2%) and RPBE's 0.41 eV (8.7%), mostly too low, where our mark was 5%. Their changes between faces were 38 to 43% off, against a mark of 35%, though about 89% had the right sign.", "doubts": ["Some of these results are doubtful; see the notes after them."], "results": {"r²SCAN": {"ballistic_conductance_along": {"[10-10]": {"in_quanta_of_2e2_over_h": 3.92, "per_area_of_the_cross_section_per_fOhm_m2": 1.05, "the_bulk's_per_fOhm_m2": 1.41, "over_the_bulk's": 0.748, "quanta_with_the_chemical_potential_shifted_by_eV": {"-0.2": 4.44, "-0.1": 4.09, "+0.1": 3.45, "+0.2": 3.7}, "percent_in_the_up_spin": 73, "conductivity_over_the_bulk's_if_all_states_had_one_lifetime": 0.37}}, "density_of_states_at_the_chemical_potential_per_eV_and_atom_of_the_conductor": 1.13, "the_bulk's_density_of_states": 0.771, "work_function_eV": 4.26, "excess_energy_eV_per_atom": 1.866, "excess_energy_per_nominal_surface_J_m2": 3.34, "moments_in_the_atoms'_spheres_muB": {"least": -0.29, "most": 1.09, "sum": 5.66}}, "PBEsol": {"lengths_scaled_by": 0.9942, "ballistic_conductance_along": {"[10-10]": {"in_quanta_of_2e2_over_h": 3.15, "per_area_of_the_cross_section_per_fOhm_m2": 0.854, "the_bulk's_per_fOhm_m2": 1.42, "over_the_bulk's": 0.603, "quanta_with_the_chemical_potential_shifted_by_eV": {"-0.2": 4.14, "-0.1": 3.0, "+0.1": 4.54, "+0.2": 4.09}, "percent_in_the_up_spin": 45, "conductivity_over_the_bulk's_if_all_states_had_one_lifetime": 0.219}}, "density_of_states_at_the_chemical_potential_per_eV_and_atom_of_the_conductor": 1.59, "the_bulk's_density_of_states": 0.777, "work_function_eV": 4.33, "excess_energy_eV_per_atom": 2.015, "excess_energy_per_nominal_surface_J_m2": 3.65, "moments_in_the_atoms'_spheres_muB": {"least": -0.01, "most": 0.4, "sum": 1.58}}, "RPBE": {"lengths_scaled_by": 1.0099, "ballistic_conductance_along": {"[10-10]": {"in_quanta_of_2e2_over_h": 3.82, "per_area_of_the_cross_section_per_fOhm_m2": 1.01, "the_bulk's_per_fOhm_m2": 1.38, "over_the_bulk's": 0.727, "quanta_with_the_chemical_potential_shifted_by_eV": {"-0.2": 3.19, "-0.1": 3.19, "+0.1": 4.28, "+0.2": 3.92}, "percent_in_the_up_spin": 57, "conductivity_over_the_bulk's_if_all_states_had_one_lifetime": 0.273}}, "density_of_states_at_the_chemical_potential_per_eV_and_atom_of_the_conductor": 1.85, "the_bulk's_density_of_states": 0.845, "work_function_eV": 4.12, "excess_energy_eV_per_atom": 1.627, "excess_energy_per_nominal_surface_J_m2": 2.86, "moments_in_the_atoms'_spheres_muB": {"least": -0.04, "most": 0.6, "sum": 2.64}}, "PBEsol+SOC": {"no_result": "It's magnetic in PBEsol, and we added spin–orbit coupling only where there are no moments."}}, "agreement_on_the_conductance_per_area": {"[10-10]": {"range_across_methods_as_percent_of_their_mean": 20, "it_is": "below the bulk's in every method"}}, "inside_the_wire": {"about": "In r²SCAN. The shares of the conductance along [10-10] weigh each state by its projections on the atoms' spheres, which favour d orbitals.", "a_bond_joins_atoms_of_the_ideal_cut_within_A": 3.17, "percent_of_the_bulk's_bonds_lost": 42, "mean_change_in_a_bond's_length_percent": -3.8, "widest_distance_across_between_nuclei_A": 5.4, "percent_of_atoms_that_lost_a_bond": 100, "percent_of_the_conductance_on_those": 100}, "structure_in_r²SCAN": {"repeat_A": [[4.6915, 0.0, 0.0]], "currents'_directions": {"[10-10]": [1.0, 0.0, 0.0]}, "atoms_A": [["Ru", 3.071, 4.2, 8.295], ["Ru", 1.621, 4.2, 6.254], ["Ru", 3.889, 2.87, 6.316], ["Ru", 0.803, 5.53, 8.234], ["Ru", 0.803, 2.87, 8.234], ["Ru", 3.888, 5.53, 6.316], ["Ru", 1.634, 1.693, 6.238], ["Ru", 3.058, 6.707, 8.311], ["Ru", 3.058, 1.693, 8.311], ["Ru", 1.634, 6.707, 6.238]], "their_moments_muB": [-0.25, -0.25, 0.46, 0.46, 0.46, 0.46, 1.08, 1.08, 1.07, 1.07]}, "notes_on_the_results": {"doubts": ["It has moments in r²SCAN, unlike the bulk in these runs. r²SCAN tends to overestimate a metal's moments, so they may be too large or spurious.", "The methods differ by over half on the largest moment, which is part of their spread."]}, "run_times": ["r²SCAN relaxation of a bulk crystal, in VASP, 2 runs (2 atoms): 24 to 67 s each on 16 vCPUs (AMD EPYC).", "r²SCAN bands of a bulk crystal, in VASP (2 atoms): 178 s on 16 vCPUs (AMD EPYC).", "PBEsol relaxation of a bulk crystal, in VASP, 2 runs (2 atoms): 9 to 29 s each on 16 vCPUs (AMD EPYC).", "PBEsol bands of a bulk crystal, in VASP (2 atoms): 74 s on 16 vCPUs (AMD EPYC).", "RPBE relaxation of a bulk crystal, in VASP, 2 runs (2 atoms): 18 to 44 s each on 16 vCPUs (AMD EPYC, Intel Xeon).", "RPBE bands of a bulk crystal, in VASP (2 atoms): 67 s on 16 vCPUs (AMD EPYC).", "PBEsol bands with spin–orbit coupling of a bulk crystal, in VASP (2 atoms): 340 s on 16 vCPUs (AMD EPYC).", "PBEsol relaxation of a wire, in VASP, 2 runs (10 atoms): 334 to 381 s each on 16 vCPUs (AMD EPYC).", "r²SCAN relaxation of a wire, in VASP, 2 runs (10 atoms): 291 to 1,069 s each on 16 vCPUs (AMD EPYC).", "r²SCAN single point of a wire, in VASP, 5 runs (10 atoms): 314 to 1,355 s each on 16 vCPUs (AMD EPYC, Intel Xeon).", "r²SCAN bands of a wire, in VASP (10 atoms): 2,180 s on 16 vCPUs (AMD EPYC).", "r²SCAN single point of a bulk crystal, in VASP (2 atoms): 167 s on 16 vCPUs (AMD EPYC).", "PBEsol bands of a wire, in VASP (10 atoms): 1,305 s on 16 vCPUs (AMD EPYC).", "PBEsol single point of a wire, in VASP (10 atoms): 178 s on 16 vCPUs (AMD EPYC).", "PBEsol single point of a bulk crystal, in VASP (2 atoms): 49 s on 16 vCPUs (AMD EPYC).", "RPBE bands of a wire, in VASP (10 atoms): 1,395 s on 16 vCPUs (AMD EPYC).", "RPBE single point of a wire, in VASP (10 atoms): 225 s on 16 vCPUs (Intel Xeon).", "RPBE single point of a bulk crystal, in VASP (2 atoms): 57 s on 16 vCPUs (Intel Xeon)."]}